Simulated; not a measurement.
{"formula": "BaSe2S", "space_group": "P-42_1m", "property": "shifts of the vibrations at Γ with pressure", "method": {"name": "harmonic modes at Γ, from force constants by displacements in r²SCAN+rVV10, in cells with 2% less and more volume, with the shape and atoms relaxed", "program": "The DFT code, with our own scripts for the modes and their slopes", "known_error": "In our tests on 14 insulators without moments, half of 62 measured slopes, all under 10 cm⁻¹ per GPa, were met within 0.4, and nine in ten within 1.1."}, "notes": ["A Grüneisen parameter is −d ln ν/d ln V, and a slope is that times the frequency over the bulk modulus, both at zero pressure and 0 K.", "In our tests, two codes' Grüneisen parameters differed by up to 0.15 for lines above 170 cm⁻¹, and mostly by up to 0.4 for those from 90 to 150, and none under 90 was compared. For a line near 90 cm⁻¹ that pressure softens fast, they were −5.9 and −4.4.", "Polar modes are taken at their transverse frequencies.", "The remaining notes are on the crystal's structure and ground state.", "The gap in r²SCAN+rVV10 is typically 20 to 30% too narrow, by our tests."], "structure": {"cell": {"a": 7.139, "c": 4.301}, "sites": [["Ba", "2a", 0, 0, 0], ["Se", "4e", 0.1872, 0.6872, 0.4787], ["S", "2c", 0, 0.5, 0.1984]], "relaxed_in": "r²SCAN+rVV10", "starting_structure": "a calculated one from the Open Quantum Materials Database"}, "values": {"highest_mode_slope_cm-1_per_GPa": 2.1, "highest_mode_gruneisen_parameter": 0.22, "least_gruneisen_parameter_of_modes_from_50_cm-1": 0.1, "modes": [{"frequency_cm-1": 66, "symmetry": "E", "allowed_in": "Raman and infrared", "gruneisen_parameter": 1.5, "slope_cm-1_per_GPa": 2.8, "kinetic_energy_and_motion": "Se 48%, Ba 40%; shifts Se₂S groups"}, {"frequency_cm-1": 74, "symmetry": "A1", "allowed_in": "Raman", "gruneisen_parameter": 2.5, "slope_cm-1_per_GPa": 5.0, "kinetic_energy_and_motion": "Se 80%, S 20%; shifts Se₂S groups"}, {"frequency_cm-1": 75, "symmetry": "B1", "allowed_in": "Raman", "gruneisen_parameter": 2.9, "slope_cm-1_per_GPa": 5.9, "kinetic_energy_and_motion": "Ba 92%"}, {"frequency_cm-1": 81, "symmetry": "E", "allowed_in": "Raman and infrared", "gruneisen_parameter": 2.6, "slope_cm-1_per_GPa": 5.7, "kinetic_energy_and_motion": "Ba 83%"}, {"frequency_cm-1": 101, "symmetry": "E", "allowed_in": "Raman and infrared", "gruneisen_parameter": 1.8, "slope_cm-1_per_GPa": 4.9, "kinetic_energy_and_motion": "Se 81%; turns Se₂S groups"}, {"frequency_cm-1": 104, "symmetry": "B2", "allowed_in": "Raman and infrared", "gruneisen_parameter": 2.5, "slope_cm-1_per_GPa": 7.2, "kinetic_energy_and_motion": "Ba 57%, Se 31%"}, {"frequency_cm-1": 123, "symmetry": "B1", "allowed_in": "Raman", "gruneisen_parameter": 1.6, "slope_cm-1_per_GPa": 5.3, "kinetic_energy_and_motion": "Se 92%; turns Se₂S groups"}, {"frequency_cm-1": 124, "symmetry": "E", "allowed_in": "Raman and infrared", "gruneisen_parameter": 2.3, "slope_cm-1_per_GPa": 7.7, "kinetic_energy_and_motion": "Se 54%, S 24%, Ba 22%; shifts Se₂S groups"}, {"frequency_cm-1": 131, "symmetry": "A2", "allowed_in": "neither Raman nor infrared", "gruneisen_parameter": 1.6, "slope_cm-1_per_GPa": 5.8, "kinetic_energy_and_motion": "Se 100%; turns Se₂S groups"}, {"frequency_cm-1": 137, "symmetry": "A1", "allowed_in": "Raman", "gruneisen_parameter": 0.2, "slope_cm-1_per_GPa": 0.7, "kinetic_energy_and_motion": "Se 91%; bends Se₂S groups"}, {"frequency_cm-1": 143, "symmetry": "B2", "allowed_in": "Raman and infrared", "gruneisen_parameter": 0.5, "slope_cm-1_per_GPa": 2.0, "kinetic_energy_and_motion": "Se 86%; bends Se₂S groups"}, {"frequency_cm-1": 150, "symmetry": "E", "allowed_in": "Raman and infrared", "gruneisen_parameter": 1.4, "slope_cm-1_per_GPa": 5.9, "kinetic_energy_and_motion": "S 68%, Se 30%; turns Se₂S groups"}, {"frequency_cm-1": 330, "symmetry": "B2", "allowed_in": "Raman and infrared", "gruneisen_parameter": 0.1, "slope_cm-1_per_GPa": 0.9, "kinetic_energy_and_motion": "S 66%, Se 34%; stretches Se–S symmetrically"}, {"frequency_cm-1": 335, "symmetry": "A1", "allowed_in": "Raman", "gruneisen_parameter": 0.1, "slope_cm-1_per_GPa": 0.9, "kinetic_energy_and_motion": "S 70%, Se 30%; stretches Se–S symmetrically"}, {"frequency_cm-1": 364, "symmetry": "E", "allowed_in": "Raman and infrared", "gruneisen_parameter": 0.22, "slope_cm-1_per_GPa": 2.1, "kinetic_energy_and_motion": "S 76%, Se 24%; stretches Se–S antisymmetrically"}], "bulk_modulus_GPa": 37, "percent_change_of_axes_for_1_percent_of_volume": {"a": 0.31, "c": 0.38}}, "ground_state": {"method": "r²SCAN+rVV10", "program": "dft", "energy_above_hull_meV_per_atom": 52, "magnetic_order": "none"}, "notes_on_the_results": {"notes": ["A separate calculation of its harmonic spectrum, by frozen waves, found no imaginary mode at its own wavevectors."]}, "run_times": {"this_property": ["r²SCAN+rVV10 relaxation in a fixed cell, 5 runs (8 atoms, 180 k-points): from 9 s (1 step) to 17 s (4 steps) on 16 vCPUs (AMD EPYC), summing to 63 s.", "r²SCAN+rVV10 finite-difference Γ-point phonons with their ground state, 3 runs (8 atoms, 90 k-points): 35 to 49 s each on 16 vCPUs, summing to 2.0 min.", "Together these used 50 vCPU-minutes."]}}